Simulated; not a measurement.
{"material": "amorphous Sb₅₅Te₄₀S₅", "family": "selector and phase-change alloys", "design": {"base": "Sb", "second": "S", "second_percent": 5, "third": "Te", "third_percent": 40, "fourth": null, "fourth_percent": 0}, "nominal_atomic_percent": {"S": 5.0, "Sb": 55.0, "Te": 40.0}, "method": "One cell of this glass, which learned potentials quenched from the melt and DFT then relaxed. One cell's values scatter about the glass's. The melts were cooled under a load, which was chosen to bring six trial glasses near their measured densities. So fast a quench leaves more disorder than a real glass has, and the composition may really crystallise or unmix. VASP then calculated the cells in r²SCAN+rVV10 at one k-point, without spin. A cell counts as relaxed if no force is over 0.15 eV/Å. A learned potential proposes how the ions follow a strain or a field, and directions in which it slides are pinned. That can leave one cell's modulus a fifth too high. The moduli are Voigt's averages, an upper bound. Neighbours are counted within 0.4 Å of the sum of their covalent radii but not across four-membered rings, and their means are over the atoms. The mean bond length averages each kind of bond's median. The formation energy is from the elements' crystals and molecules, whose runs had their own cutoff and k-meshes, with no correction. The electrons' responses are plain r²SCAN's. The spectrum is of independent electrons on a finer mesh, with the empty bands raised by HSE06's shift. Tauc's line is fitted where α is 100,000 to 400,000 per cm. The index is at 1550 nm, from that spectrum alone. The index leaves out the defects' absorption, below the Tauc gap or under 0.25 eV in r²SCAN. A nearly gapless cell's index can be a fifth from the others'.", "check_against_measurements": {"summary": "Against measurements on chalcogenide films and glasses, this method's mean error, and its root-mean-square error in a change, were: density 3% low and 4% (32 cases, and 1 with no value); Young's modulus 14% low and 20% (32 cases); index 7% high and 11% (18 cases); dielectric constant κ 4% high and 24% (8 cases, and 2 with no value); Tauc gap 22% low and 29% (27 cases). Over amorphous materials of all sorts, they were 1% high and 2% for 50 bond lengths, and 1% high and 13% for 53 coordination numbers. Between like materials the Tauc gap did no better than predicting no change. There were too few cases to judge dielectric constant κ. No formation energy or thermal conductivity was compared.", "properties": {"density": {"bar": "met", "least_change_taken_as_resolved": "10%"}, "Young's modulus": {"bar": "missed, with an error in a change of 20%, against a bar of 13% and 44% for predicting no change", "least_change_taken_as_resolved": "22%"}, "refractive index": {"bar": "missed, with an error in a change of 11%, against a bar of 3.5% and 22% for predicting no change", "least_change_taken_as_resolved": "13%"}, "mean bond length": {"bar": "missed, with an error in a change of 2.7% among films, against a bar of 2% and 22% for predicting no change", "least_change_taken_as_resolved": "4%"}, "mean coordination number": {"bar": "missed, with an error in a change of 13% (15% among films), against a bar of 10% and 69% for predicting no change", "least_change_taken_as_resolved": "17%"}}, "failed": {"Tauc gap, between like materials": "an error in a change of 29%, against a bar of 9% and 24% for predicting no change"}}, "atoms_in_the_cell": {"S": 5, "Sb": 54, "Te": 39}, "density_g_per_cm3": 5.953, "youngs_modulus_gpa": 27.517, "mean_coordination": 2.776, "mean_bond_length_angstrom": 2.883, "formation_energy_ev_per_atom": 0.018, "bulk_modulus_gpa": 19.508, "shear_modulus_gpa": 10.877, "failures": [], "structure_from_the_learned_potential": {"cubic_cell_side_angstrom": 14.592, "positions_angstrom": {"S": [[8.426, 1.991, 1.502], [2.597, 0.086, 8.755], [8.721, 4.773, 3.649], [8.789, 11.21, 2.101], [9.035, 1.219, 12.392]], "Sb": [[1.148, 13.265, 7.386], [0.458, 8.28, 1.213], [2.394, 6.182, 2.329], [10.972, 14.067, 11.968], [14.246, 9.549, 9.203], [7.627, 5.096, 7.718], [1.144, 13.821, 12.199], [9.498, 2.425, 3.794], [6.0, 10.939, 14.458], [0.008, 5.007, 13.023], [10.484, 11.092, 8.912], [1.797, 4.408, 10.247], [1.14, 14.216, 1.844], [10.507, 2.277, 0.048], [13.677, 13.367, 3.699], [7.244, 13.126, 5.246], [1.289, 9.537, 13.28], [14.284, 0.836, 14.093], [5.33, 0.414, 2.435], [12.627, 11.443, 10.811], [10.82, 5.337, 12.056], [2.764, 7.104, 5.016], [3.572, 3.417, 13.82], [9.207, 7.587, 11.129], [14.21, 7.819, 11.562], [10.268, 9.877, 0.557], [9.631, 5.896, 5.777], [10.394, 10.962, 4.179], [12.586, 5.781, 9.521], [3.597, 12.72, 13.378], [3.472, 8.699, 10.75], [12.179, 2.843, 9.138], [4.578, 0.74, 7.403], [7.357, 8.14, 2.536], [11.889, 14.457, 7.411], [5.802, 10.287, 11.445], [12.605, 5.172, 3.385], [7.333, 13.328, 13.541], [4.848, 8.106, 8.239], [4.439, 9.281, 4.307], [1.052, 11.254, 4.061], [0.871, 9.058, 6.102], [2.78, 1.02, 3.745], [6.592, 7.589, 5.264], [2.354, 11.643, 1.361], [7.068, 4.043, 12.717], [8.583, 13.794, 1.588], [9.153, 3.215, 10.845], [4.528, 4.668, 8.946], [5.773, 2.124, 9.676], [6.131, 6.068, 0.937], [8.102, 2.297, 7.876], [6.007, 4.653, 5.242], [14.064, 5.564, 6.958]], "Te": [[0.557, 4.414, 4.233], [11.549, 3.776, 6.095], [2.648, 6.139, 13.082], [8.256, 10.361, 5.894], [4.984, 12.9, 10.816], [9.356, 11.693, 12.436], [9.17, 5.095, 14.444], [2.792, 1.938, 11.507], [6.405, 13.15, 7.955], [3.497, 3.802, 6.425], [9.979, 13.85, 4.756], [3.82, 10.382, 6.906], [13.775, 13.986, 9.561], [1.049, 3.126, 0.577], [14.46, 0.67, 5.674], [5.032, 12.126, 2.436], [10.642, 7.527, 8.546], [6.388, 6.353, 11.347], [12.767, 2.383, 12.055], [7.216, 9.531, 9.103], [3.289, 13.23, 5.224], [14.277, 11.828, 13.814], [10.202, 7.946, 2.743], [1.604, 6.979, 8.45], [8.004, 8.634, 13.93], [12.31, 2.505, 2.38], [4.722, 0.62, 14.274], [4.672, 4.138, 2.464], [11.243, 14.009, 0.556], [11.74, 8.893, 12.32], [0.352, 2.872, 8.253], [12.911, 7.869, 5.559], [13.047, 6.359, 0.569], [6.897, 1.637, 5.221], [1.951, 10.994, 9.994], [9.698, 13.847, 9.257], [4.245, 8.214, 1.171], [13.362, 10.128, 2.477], [12.329, 11.593, 6.764]]}}, "structure_relaxed_by_dft": {"cubic_cell_side_angstrom": 14.838, "positions_angstrom": {"S": [[8.543, 1.956, 1.46], [2.661, 0.146, 8.839], [8.837, 4.839, 3.614], [9.057, 11.406, 2.238], [9.168, 1.402, 12.637]], "Sb": [[1.251, 13.514, 7.484], [0.45, 8.503, 1.322], [2.387, 6.327, 2.477], [11.466, 13.703, 12.15], [14.81, 9.302, 9.3], [7.707, 4.993, 7.704], [1.346, 14.26, 12.321], [9.665, 2.505, 3.654], [6.147, 11.153, 14.653], [0.084, 5.15, 13.241], [10.633, 11.15, 9.077], [1.828, 4.358, 10.5], [1.035, 14.412, 1.863], [10.516, 2.243, 14.693], [13.797, 13.674, 3.757], [7.393, 13.248, 5.299], [1.3, 9.671, 13.588], [14.585, 0.828, 14.298], [5.285, 0.418, 2.419], [12.925, 11.488, 10.883], [10.849, 5.461, 12.342], [2.734, 7.383, 5.147], [3.666, 3.548, 14.149], [9.349, 7.747, 11.308], [14.468, 7.942, 11.923], [10.366, 9.911, 0.705], [9.721, 5.898, 5.801], [10.791, 11.345, 4.528], [12.738, 5.898, 9.703], [3.767, 13.153, 13.561], [3.642, 8.899, 10.994], [12.453, 2.94, 9.516], [4.639, 0.75, 7.417], [7.544, 8.384, 2.817], [12.082, 14.57, 7.678], [5.932, 10.554, 11.591], [12.92, 5.191, 3.392], [7.591, 13.493, 13.785], [4.873, 8.326, 8.397], [4.523, 9.448, 4.408], [0.889, 11.463, 4.002], [0.814, 9.399, 6.181], [2.709, 1.013, 3.71], [6.585, 7.707, 5.46], [2.32, 11.933, 1.133], [7.098, 4.315, 12.993], [8.755, 13.881, 1.65], [9.102, 3.363, 11.123], [4.573, 4.677, 9.077], [5.887, 2.1, 9.681], [6.276, 6.487, 1.0], [8.143, 2.162, 7.777], [6.079, 4.793, 5.274], [14.189, 5.714, 7.1]], "Te": [[0.641, 4.426, 4.221], [11.725, 3.924, 6.115], [2.776, 6.182, 13.326], [8.628, 10.596, 6.119], [4.933, 13.072, 10.826], [9.566, 11.706, 12.807], [9.247, 5.189, 14.725], [2.99, 1.962, 11.753], [6.665, 13.521, 8.013], [3.596, 3.939, 6.535], [10.106, 14.131, 4.93], [3.826, 10.543, 7.031], [14.049, 14.148, 9.718], [1.085, 3.075, 0.561], [14.624, 0.592, 5.827], [5.032, 12.412, 2.311], [10.646, 7.444, 8.682], [6.588, 6.578, 11.441], [13.008, 2.566, 12.305], [7.283, 9.728, 9.246], [3.267, 13.503, 5.232], [14.615, 12.048, 13.857], [10.327, 7.945, 2.804], [1.621, 7.017, 8.669], [8.076, 8.739, 14.212], [12.443, 2.619, 2.345], [5.002, 0.725, 14.447], [4.601, 4.374, 2.342], [11.371, 14.282, 0.674], [11.985, 9.096, 12.551], [0.296, 2.908, 8.517], [13.144, 8.055, 5.739], [13.385, 6.497, 0.601], [6.991, 1.544, 5.174], [1.998, 11.069, 10.2], [9.934, 13.913, 9.657], [4.232, 8.444, 1.287], [13.498, 10.352, 2.455], [12.536, 11.74, 6.994]]}}, "run_times": ["melt and quench on a learned NEP in LAMMPS, and an anneal on PET-MAD-S 1.6, 6 runs (98 to 102 atoms): 864 to 1,471 s each on 4 vCPUs (AMD EPYC).", "r²SCAN+rVV10 relaxation in VASP, 6 runs (98 to 102 atoms): 886 to 1,408 s each on 16 vCPUs (AMD EPYC, Intel Xeon).", "r²SCAN response to a field in VASP (98 atoms): 4,357 s on 16 vCPUs (AMD EPYC).", "r²SCAN+rVV10 force constants in VASP (98 atoms): 787 s on 16 vCPUs (AMD EPYC).", "r²SCAN+rVV10 elastic constants in VASP, 6 runs (98 to 102 atoms): 1,351 to 2,185 s each on 16 vCPUs (AMD EPYC).", "HSE06 levels in VASP, 4 runs (98 to 102 atoms): 201 to 314 s each on 16 vCPUs (AMD EPYC).", "r²SCAN optical spectrum in VASP, 4 runs (98 to 102 atoms): 816 to 1,234 s each on 16 vCPUs (AMD EPYC).", "r²SCAN response to a field in VASP, with no result, 3 runs: 115 to 261 s each on 16 vCPUs (AMD EPYC)."]}